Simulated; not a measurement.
{"formula": "CaLaAg4", "space_group": "F-43m", "property": "relaxed structure and formation energy", "method": {"name": "r²SCAN", "program": "dft", "known_error": "On alloys and other crystals with few anions or none in our tests, it missed measured formation enthalpies by 0.05 eV per atom and volumes by 1.5% on average. Its competing phases and elements may have used any of our builds. Put on one zero, their energies agreed within 0.13 meV per atom in nine of ten, but about one magnetic run in fifty ended in another state."}, "notes": ["A learned potential took the relaxation's first steps, and DFT finished it. No distortion of lower symmetry was looked for, except any that an order of spins or orbitals brings, so the crystal may be unstable against one.", "The hull is built from a list of measured and predicted phases of these elements, in the same method. Most of those were relaxed by a learned potential and then loosely by DFT, which in a few left the potential's cell as it was.", "In our tests the cohesive energies of 22 transition metals missed by 0.4 eV per atom on average, and a compound carries its elements' errors in proportion.", "The states at the Fermi level are averaged over about 0.1 eV.", "The formation energy is relative to fcc Ca, double hcp La and fcc Ag."], "values": {"formation_energy_eV_per_atom": -0.215, "energy_above_hull_meV_per_atom": 76, "cohesive_energy_eV_per_atom": 3.13, "band_gap_eV": 0.0, "states_at_fermi_level_per_eV_per_atom": 0.59, "unenhanced_sommerfeld_coefficient_mJ_per_K2_per_mol_of_atoms": 1.38, "density_g_per_cm3": 7.43, "volume_Å3_per_atom": 22.73, "magnetic_order": "none", "dimensions_of_bonding": 3, "is_polar": false, "nearest_neighbours_Å": {"Ag–Ag": 2.86, "Ca–Ag": 3.38, "La–Ag": 3.39}, "neighbours": {"Ca": "12 Ag at 3.38 Å and 4 La at 3.54 Å", "La": "12 Ag at 3.39 Å and 4 Ca at 3.54 Å", "Ag": "6 Ag (3 at 2.86 and 3 at 2.91 Å), 3 Ca at 3.38 Å and 3 La at 3.39 Å [icosahedron]"}, "lowest_mixture_of_other_formulas": [{"formula": "CaAg2", "space_group": "Imma", "share_of_atoms": 0.5, "formation_energy_eV_per_atom": -0.28, "structure_is_from": "the Materials Project"}, {"formula": "LaAg2", "space_group": "Imma", "share_of_atoms": 0.5, "formation_energy_eV_per_atom": -0.3, "structure_is_from": "the Materials Project"}], "energy_above_that_mixture_meV_per_atom": 75}, "structure": {"cell": {"a": 8.171}, "sites": [["Ca", "4a", 0, 0, 0], ["La", "4c", 0.25, 0.25, 0.25], ["Ag", "16e", 0.6261, 0.6261, 0.6261]], "relaxed_in": "r²SCAN", "before_relaxation": {"source": "a calculated one from the Alexandria database", "space_group": "F-43m", "cell": {"a": 8.23}, "sites": [["Ca", "4a", 0, 0, 0], ["La", "4c", 0.25, 0.25, 0.25], ["Ag", "16e", 0.6259, 0.6259, 0.6259]]}}, "notes_on_the_results": {"notes": ["The crystal lies 76 meV per atom above another structure of this formula, one from OQMD in space group Imm2. That structure has a formation energy of −0.290 eV per atom and 23.7 Å³ per atom, and is listed with 6 atoms in its primitive cell. On its own mesh of k-points, that structure's gap is zero in r²SCAN.", "No lower state came from starting with parallel or opposed spins."]}, "run_times": {"relaxation_and_ground_state": ["The learned potential PET-MAD, first guess at the structure, which DFT may not use (6 atoms): 8 s on 4 vCPUs (AMD EPYC).", "r²SCAN single point, 8 runs: from 6 s (6 atoms, 6×6×6 k-mesh, light settings) to 31 s (12 atoms, 108 k-points, spin-polarised, light settings) on 4 vCPUs (Intel Xeon), summing to 1.9 min.", "r²SCAN relaxation (6 atoms, 7×7×7 k-mesh, 4 steps): 13 s on 4 vCPUs (Intel Xeon).", "r²SCAN single point with band energies (6 atoms, 7×7×7 k-mesh, bands at 72 k-points): 16 s on 4 vCPUs (Intel Xeon).", "Together these used 10 vCPU-minutes."]}}